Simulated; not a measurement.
{"formula": "Cs3CuHg2F9", "space_group": "C2/m", "property": "effective masses", "method": {"name": "r²SCAN without spin–orbit coupling or phonons, as the bare bands' conductivity masses, averaged over each edge's carriers at 300 K", "program": "The DFT code and BoltzTraP2 26.3.1", "known_error": "We have no test on magnets, whose masses depend strongly on the functional."}, "notes": ["A carrier's mass is the harmonic mean over directions.", "The distance to the next band is the least at one k-point, among the states within 0.1 eV of the edge.", "Spin–orbit coupling on its heavy atoms can change the masses markedly.", "The moments are held in their order, which a real crystal may have lost at 300 K. Another order, even of nearly the same energy, can halve or double a heavy mass.", "Values are capped at 50 mₑ. A heavier mass is only rough, and the interpolation's noise can make it far too light.", "The remaining notes are on the crystal's structure and ground state.", "r²SCAN can choose the wrong magnetic order, or give one to a crystal that really has none."], "caution": "Some of these results are doubtful; see the notes after them.", "values": {"electron_mass_mₑ": 1.6, "electron_masses_by_direction_mₑ": {"along b": 1.0, "at 26° from c": 1.5, "at 9° from [101]": 6.4}, "electron_density_of_states_mass_mₑ": 1.5, "effective_density_of_conduction_states_at_300_K_per_cm3": 4.6e+19, "distance_to_the_next_conduction_band_of_its_spin_eV": 0.25, "hole_mass_mₑ": 1.8, "hole_masses_by_direction_mₑ": {"along b": 0.95, "at 19° from [10−1]": 1.6, "along [101]": "over 50"}, "hole_density_of_states_mass_mₑ": 3.1, "effective_density_of_valence_states_at_300_K_per_cm3": 1.4e+20, "distance_to_the_next_valence_band_of_its_spin_eV": 0.53}, "structure": {"cell": {"a": 10.849, "b": 6.303, "c": 7.722, "beta": 90.4}, "sites": [["Cs", "2a", 0, 0, 0], ["Cs", "4i", 0.3357, 0, 0.332], ["Cu", "2c", 0, 0, 0.5], ["Hg", "4i", 0.3314, 0, 0.8169], ["F", "2b", 0, 0.5, 0], ["F", "4e", 0.25, 0.25, 0], ["F", "4i", 0.141, 0, 0.6466], ["F", "8j", 0.0838, 0.238, 0.346]], "relaxed_in": "r²SCAN", "starting_structure": "a calculated one from the Alexandria database"}, "ground_state": {"method": "r²SCAN", "program": "dft", "energy_above_hull_meV_per_atom": 18, "magnetic_order": "antiferromagnetic"}, "notes_on_the_results": {"notes": ["Holes: 0.95 mₑ along b, 1.56 at 19° from [10−1] and 48000 along [101], with a harmonic mean of 1.77. Their density-of-states mass, with all bands and valleys, is 3.12 mₑ. At the edge's own wavevector, the next band of its spin lies 0.53 eV lower. Among the states within 0.1 eV of the edge, that vertical distance is no smaller.", "The gap of these bands, 0.66 eV, is well under HSE06's, 2.66, but HSE06 can overstate the gaps of such compounds, so either may be the nearer.", "The magnetic cell is twice as large as the crystal's primitive cell. That folds the bands, so the next band can be the same one, brought from another wavevector.", "The remaining notes are on the crystal's structure and ground state.", "The crystal's relaxation began in space group P-3m1 with 15 atoms in the primitive cell, and didn't keep that symmetry.", "Against the structure on which the magnetic orders were first compared, the lowest one's relaxation shifts atoms by up to 0.14 Å.", "Without a U, the gap in r²SCAN of a compound with moments on an open d shell can be several times too narrow."]}, "run_times": {"this_property": ["r²SCAN single point with band energies, 6 runs (30 atoms, 144 k-points, spin-polarised): from 53 s (bands at 35 k-points) to 4.5 min (bands at 320 k-points) on 16 vCPUs (Intel Xeon), summing to 16 min.", "BoltzTraP2, band interpolation and Boltzmann transport (30 atoms, 6 bands, 405 irreducible k-points): 3 s on 4 vCPUs (Intel Xeon).", "Together these used 4.2 vCPU-hours."]}}